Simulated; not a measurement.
{"series": "Ni(tmeda)Cl2* → Ni(tmeda)Cl* + Cl* (tmeda is tetramethylethylenediamine, C6H16N2) on NiSi(111)", "what_changes": "the layer that covers the face", "about": "These values are gathered from the members' own records, and the series may have further members that aren't given here. A pair of members is compared in the methods that have both. The methods disagree on it if two put it in opposite orders, each by more than any stated margin, and it's otherwise too close to tell if one is within that margin. Signs are counted likewise. A percentage is null where the mean size is within the margin. Agreement between methods doesn't show that they're right.", "quantities": [{"quantity": "the top above the free molecule, in eV", "methods_and_checks": ["Plane-wave PAW DFT. rev-vdW-DF2 made the structures and vibrations, from starts that learned potentials proposed, and r²SCAN+rVV10, optB88-vdW and RPBE are single points on those structures. optB88-vdW is close kin to rev-vdW-DF2, so their agreement shows little. RPBE has no dispersion, so it binds large fragments too weakly, to the slab and to each other. A star marks what is adsorbed. Energies are electronic, with no zero-point energy unless they say so. PET-MAD ran with D3 dispersion. A covered cell keeps its whole layer, and no barrier to getting through that is counted. Against 15 barriers of small molecules on Ru, Rh, Ir and NiAl, derived from measurements (three are those of functionals that match molecular beams, one of them RPBE), the mean absolute error was 0.41 eV (46% of the mean size) in rev-vdW-DF2, 0.50 (55%) in r²SCAN+rVV10, 0.35 (39%) in optB88-vdW and 0.16 (18%) in RPBE. On average rev-vdW-DF2 put the 7 from the gas 0.56 eV (77%) too low, the 5 splittings on the surface 0.29 eV (31%) too low and the 3 recombinations 0.28 eV (22%) too high. In rev-vdW-DF2, 29 differences between them of over 0.2 eV (0.87 on average) were 58% off, and 86% had the right sign. So rev-vdW-DF2 missed our pass mark (0.2 eV and 25%, with differences under 50% off and 85% right in sign). RPBE met it. Trends between faces are barely tested. No measured case had a halogen, a precursor or a large ligand, or was on Mo or a silicide. That check is of clean faces. Among spectators only two values were checked, water's binding among O on Ru and CO's barrier to burning among O on Rh (with 0.44 of a layer, against the measured 0.5), and the mean absolute error was 0.18 eV (20% of the mean size) in rev-vdW-DF2, 0.33 (37%) in r²SCAN+rVV10, 0.18 (21%) in optB88-vdW and 0.27 (30%) in RPBE. These are too few for a pass."], "members": [{"member": "none", "rev-vdW-DF2": -2.1, "r²SCAN+rVV10": -2.01, "optB88-vdW": -2.24, "RPBE": -0.44}, {"member": "H*, 4 in the cell, or 2.6 a nm²", "note": "Its own record lists doubts.", "rev-vdW-DF2": -1.66, "r²SCAN+rVV10": -1.52, "optB88-vdW": -1.82, "RPBE": 0.1}, {"member": "N(CH3)2*, 4 in the cell, or 2.6 a nm²", "note": "Its own record lists doubts.", "r²SCAN+rVV10": -0.14, "optB88-vdW": -0.54, "RPBE": 2.64}, {"member": "Si*, 4 in the cell, or 2.6 a nm²", "note": "Its own record lists doubts.", "rev-vdW-DF2": -1.71, "r²SCAN+rVV10": -1.34, "optB88-vdW": -1.85, "RPBE": 0.17}, {"member": "I*, 6 in the cell, or 3.9 a nm²", "note": "Its own record lists doubts.", "rev-vdW-DF2": -1.2, "r²SCAN+rVV10": -1.09, "optB88-vdW": -1.46, "RPBE": 0.71}, {"member": "CH3*, 8 in the cell, or 5.2 a nm²", "note": "The reactants are still whole on both sides of this saddle, so it only changes how they're bound. Its own record lists doubts.", "r²SCAN+rVV10": 0.64, "optB88-vdW": 0.17, "RPBE": 2.23}, {"member": "Cl*, 8 in the cell, or 5.2 a nm²", "note": "Its own record lists doubts. ", "rev-vdW-DF2": -1.14, "r²SCAN+rVV10": -1.0, "optB88-vdW": -1.37, "RPBE": 1.08}, {"member": "Ni*, 12 in the cell, or 7.8 a nm²", "note": "In DFT a rough band between a minimum of the reactants and one of the products showed no saddle above both, so the top is the highest minimum on it. Its own record lists doubts.", "rev-vdW-DF2": -2.76, "r²SCAN+rVV10": -2.51, "optB88-vdW": -2.89, "RPBE": -0.92}]}]}